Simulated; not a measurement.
{"formula": "AgAlSi2O6", "space_group": "C2/c", "property": "core-level shift in X-ray photoemission", "of": {"line": "Ag 3d", "reference": "silver, in space group 225"}, "method": {"name": "r²SCAN without spin–orbit coupling, with a core electron taken out of one atom in a supercell of 60 atoms, and the valence electrons relaxed (ΔSCF). Our own script subtracts the reference crystal's result", "program": "VASP 6.6.1, with our DFT code and pydefect 0.10.1 for a charged supercell's images", "known_error": "In our tests on 16 lines of oxides with a gap, 11 shifts were 0.4 to 1.5 eV above the measured ones, by 1.1 on average, and the others, which were Ti's and those of the narrow-gap Bi₂O₂Se, were up to 0.8 below them."}, "notes": ["The hole leaves the supercell charged. The screening part includes a correction of +0.82 eV for its periodic images, with the electrons' permittivity of 2.7 to 2.8 that our DFT code gives in r²SCAN.", "Counted from the valence band's top, as the known error's measurements of such crystals are too, a shift tells as much of that top as of the atom's charge. Counted from the Fermi level, as most spectra are, the line would lie higher by up to that top's real distance from the conduction band. The top is r²SCAN's, whose error differs between kinds of state, so a small shift between two crystals with unlike tops may be the functional's.", "A positive shift is a higher binding energy than the reference's. The initial-state part is from the level's depth in the ground state, and the screening part is positive where the hole is screened less well than in the reference. Satellites, vibrations and surfaces are left out.", "The level's depth is from the crystal's own cell, and the screening part from two runs of the supercell with the same settings, with the hole and without. There the hole's atom is a species of its own, and the others may have softer PAW files.", "The reference was calculated at its measured structure.", "The remaining notes are on the crystal's structure and ground state.", "r²SCAN puts Cu's and Ag's filled d levels too high, so such a compound's gap is typically 0.8 to 1.5 eV too narrow, and can close."], "structure": {"cell": {"a": 9.943, "b": 10.891, "c": 5.254, "beta": 113.27}, "sites": [["Ag", "4e", 0, 0.093, 0.25], ["Al", "4e", 0, 0.7737, 0.25], ["Si", "8f", 0.2013, 0.4184, 0.1791], ["O", "8f", 0.0925, 0.3061, 0.0517], ["O", "8f", 0.1272, 0.125, 0.7018], ["O", "8f", 0.1775, 0.4773, 0.4426]], "relaxed_in": "r²SCAN", "starting_structure": "a calculated one from the Alexandria database"}, "values": {"binding_energy_from_the_valence_band_top_eV": 367.39, "binding_energy_shift_eV": -0.91, "initial_state_part_eV": -3.11, "screening_part_eV": 2.2, "counted_from": "the valence band's top", "reference_counted_from": "the Fermi level"}, "ground_state": {"method": "r²SCAN", "program": "our DFT code", "energy_above_hull_meV_per_atom": 45, "magnetic_order": "none"}, "run_times": {"this_property": ["Our DFT code, r²SCAN DFPT permittivity and Born charges with their ground state (20 atoms, 80 k-points, further k-points of its own for the field's response): 33 s on 16 vCPUs (Intel Xeon).", "pydefect, image-charge correction: 2 s on 4 vCPUs (AMD EPYC).", "Its runs, timed or not, include those on its reference."]}}